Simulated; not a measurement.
{"formula": "OsI2Cl8", "space_group": "C2/m", "property": "band gap", "method": {"name": "HSE06, without phonons or spin–orbit coupling", "program": "dft", "known_error": "In our one test on a magnet of a 4d or 5d metal HSE06's gap was about 2 eV wider than the measured one, and in 44 magnetic insulators of 3d metals it missed by 0.7 eV on average."}, "notes": ["Whether the gap is direct is judged in the zone of the magnetic cell, which is twice as large as the crystal's primitive cell and folds its bands.", "HSE06 with spin–orbit coupling isn't set up here for magnets.", "Spin–orbit coupling, which is left out, may change this gap.", "The remaining notes are on the crystal's structure and ground state.", "The crystal's molecules are separate and have unpaired electrons, so the run could miss a gap that needs those to stay on their own molecules, or the molecules to distort or pair up.", "Without a U, r²SCAN+rVV10 can turn an insulating oxide or halide with moments into a metal.", "The magnetic orders were compared without spin–orbit coupling, which is strong on Os, and can change which is lowest.", "r²SCAN+rVV10 can give a metal moments that are too large, or that the real one lacks, and can choose the wrong order."], "caution": "The crystal's structure or ground state is in some doubt; see the notes after the results.", "structure": {"cell": {"a": 16.053, "b": 6.921, "c": 6.162, "beta": 109.42}, "sites": [["Os", "2a", 0, 0, 0], ["I", "4i", 0.2579, 0, 0.483], ["Cl", "4i", 0.0805, 0, 0.3957], ["Cl", "4i", 0.4127, 0, 0.5691], ["Cl", "8j", 0.0914, 0.2317, 0.9401]], "relaxed_in": "r²SCAN+rVV10", "starting_structure": "a calculated one from the Alexandria database"}, "values": {"band_gap_eV": 0.5, "gap_type": "indirect", "least_direct_gap_eV": 0.54, "band_gap_with_spin_orbit_eV": null}, "ground_state": {"method": "r²SCAN+rVV10", "program": "dft", "energy_above_hull_meV_per_atom": 20, "band_gap_eV": 0.0, "band_gap_with_spin_orbit_eV": 0.0, "magnetic_order": "antiferromagnetic"}, "notes_on_the_results": {"notes": ["The structure was relaxed as a metal's, since r²SCAN+rVV10 leaves it no gap.", "The remaining notes are on the crystal's structure and ground state.", "The crystal's relaxation moved far from the starting structure.", "In its magnetic order, a distortion strains the crystal by up to 0.3%, which is averaged out in the structure that is given."]}, "run_times": {"this_property": ["HSE06 single point with band energies, 3 runs (22 atoms, 18 k-points, spin-polarised): from 87 s to 2.1 min (both of those: bands at 6 k-points) on 32 vCPUs (Intel Xeon), summing to 5.3 min.", "PBEsol+U single point, 6 runs (22 atoms, 6 k-points, spin-polarised): 19 to 24 s each on 4 vCPUs (Intel Xeon), summing to 2.3 min.", "PBEsol+U search for the lowest filling of the orbitals (22 atoms, 6 k-points, spin-polarised, light settings): 19 s on 4 vCPUs (Intel Xeon).", "Together these used 3.0 vCPU-hours."]}}